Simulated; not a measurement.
{"formula": "C11H9Cl2N3O4", "space_group": "P-1", "property": "orbital make-up of the electronic states", "method": {"name": "r²SCAN+rVV10, with Löwdin's projections of the states", "program": "our DFT code", "known_error": "In our tests on 61 crystals, our DFT code and VASP agreed within 0.05 eV on a centre and 1 point on a share nine times in ten, but another choice of orbitals often changes a share by 10 to 60% of itself, and typically moves a centre by 0.1 eV, or by 0.3 for an early metal's d and 0.7 for a metal's p."}, "notes": ["Our DFT code projects the states on free atoms' orbitals, made orthogonal by Löwdin's method, and our own script averages over energy, so counts and shares are approximate.", "A shell's centre is the mean energy of the middle 80% of its filled states, over all its element's atoms, and its marks are the means around their 10% and 90% points. Its count includes its share of the bonds, so a formally empty shell has one too.", "Energies are from the valence-band top, and states are counted down to −12 eV. A shell may have gaps between its marks, so its centre is a mean and needn't be a level. Weight in a distant band can pull a mark far out, and the centre too.", "The shares of the highest filled and the lowest empty state are means over any states that are degenerate with them. Those within 0.3 eV can differ, since a flatter band nearby can outweigh that state.", "The rest of the states lies in shells that aren't named, such as most elements' outer s, or in no orbital, as between the atoms."], "caution": "Some of these results are doubtful; see the notes after them.", "structure": {"cell": {"a": 7.967, "b": 9.045, "c": 9.48, "alpha": 112.8, "beta": 96.4, "gamma": 97}, "sites": [["C", "2i", 0.0295, 0.2664, 0.4524], ["C", "2i", 0.0974, 0.8802, 0.6061], ["C", "2i", 0.175, 0.443, 0.9381], ["C", "2i", 0.1905, 0.4232, 0.0943], ["C", "2i", 0.2133, 0.9667, 0.0616], ["C", "2i", 0.2774, 0.9864, 0.3009], ["C", "2i", 0.294, 0.5658, 0.9286], ["C", "2i", 0.319, 0.5362, 0.2214], ["C", "2i", 0.3917, 0.1003, 0.2834], ["C", "2i", 0.426, 0.6664, 0.0515], ["C", "2i", 0.4339, 0.6486, 0.203], ["H", "2i", 0.0219, 0.6329, 0.4684], ["H", "2i", 0.0632, 0.2937, 0.3553], ["H", "2i", 0.0688, 0.8077, 0.1369], ["H", "2i", 0.1438, 0.2517, 0.5168], ["H", "2i", 0.1521, 0.9258, 0.9426], ["H", "2i", 0.2648, 0.9578, 0.3997], ["H", "2i", 0.374, 0.1756, 0.7161], ["H", "2i", 0.4091, 0.1538, 0.0814], ["H", "2i", 0.4966, 0.19, 0.3646], ["O", "2i", 0.057, 0.349, 0.8328], ["O", "2i", 0.0912, 0.3131, 0.1018], ["O", "2i", 0.4451, 0.2506, 0.683], ["O", "2i", 0.4608, 0.2258, 0.95], ["N", "2i", 0.1675, 0.9054, 0.1614], ["N", "2i", 0.1995, 0.9977, 0.6543], ["N", "2i", 0.349, 0.0853, 0.1338], ["Cl", "2i", 0.2791, 0.5991, 0.76], ["Cl", "2i", 0.3296, 0.524, 0.3988]], "relaxed_in": "r²SCAN+rVV10", "starting_structure": "a measured one from the Crystallography Open Database"}, "values": {"filled_shells": {"C 2p": {"electrons_per_atom": 2.4, "centre_eV": -5.85, "lower_mark_eV": -9.8, "upper_mark_eV": -1.4}, "H 1s": {"electrons_per_atom": 0.6, "centre_eV": -7.29, "lower_mark_eV": -10.9, "upper_mark_eV": -4.6}, "O 2p": {"electrons_per_atom": 4.6, "centre_eV": -4.22, "lower_mark_eV": -8.2, "upper_mark_eV": -1.1}, "N 2p": {"electrons_per_atom": 3.5, "centre_eV": -5.73, "lower_mark_eV": -11.1, "upper_mark_eV": -3.1}, "Cl 3p": {"electrons_per_atom": 5.1, "centre_eV": -3.65, "lower_mark_eV": -6.8, "upper_mark_eV": -1.7}}, "shares_within_0.3_eV_of_the_valence_band_top_percent": {"C 2p": 51, "O 2p": 26, "Cl 3p": 21, "the rest": 2}, "shares_within_0.3_eV_of_the_conduction_band_bottom_percent": {"C 2p": 54, "O 2p": 43, "the rest": 2}, "shares_of_the_highest_filled_state_percent": {"C 2p": 53, "O 2p": 23, "Cl 3p": 21, "the rest": 2}, "shares_of_the_lowest_empty_state_percent": {"C 2p": 54, "O 2p": 43, "the rest": 2}}, "ground_state": {"method": "r²SCAN+rVV10", "program": "our DFT code", "energy_above_hull_meV_per_atom": 314, "magnetic_order": "none"}, "notes_on_the_results": {"notes": ["What a shell has below the lowest energy that is counted, as in the 2s bands of N, O and F, is left out, so its count can be short. That limit may run through a band here, so the marks and centres of H 1s and N 2p may depend on it.", "The remaining notes are on the crystal's structure and ground state.", "Its volume ends 8% smaller than in the measured structure from which it began. The calculation leaves out thermal and zero-point expansion.", "In our tests on crystals of molecules, so narrow a gap in r²SCAN+rVV10 was typically 25 to 40% narrower than HSE06's, which may itself be too narrow."]}, "run_times": {"this_property": ["Our DFT code, r²SCAN+rVV10 single point with density of states (58 atoms, 36 k-points, 7×7×7 k-mesh for the density of states): 3.8 min on 16 vCPUs (Intel Xeon)."]}}